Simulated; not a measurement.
{"formula": "LiCrO3F", "space_group": "C2/m", "property": "relaxed structure and formation energy", "method": {"name": "r²SCAN", "program": "dft", "known_error": "On layered and molecular crystals in our tests, it missed measured formation enthalpies by 0.09 eV per atom on average, and without dispersion forces made volumes 4% too large. Its competing phases and elements may have used any of our builds. Put on one zero, their energies agreed within 0.13 meV per atom in nine of ten, but about one magnetic run in fifty ended in another state."}, "notes": ["The hull is built from a list of measured and predicted phases of these elements, in the same method. Most of those were relaxed by a learned potential and then loosely by DFT, which in a few left the potential's cell as it was.", "In our tests the cohesive energies of 22 transition metals missed by 0.4 eV per atom on average, and a compound carries its elements' errors in proportion.", "A label such as O1 counts that element's sites, in the structure's order.", "The formation energy is relative to bcc Li, antiferromagnetic bcc Cr, O₂ molecules and F₂ molecules.", "Our list of phases has no other structure of this formula, so none was compared.", "In a chromate or an alkali metal's vanadate, the gap in r²SCAN can be too wide, as four were by 15 to 23% in our tests."], "caution": "Some of these results are doubtful; see the notes after them.", "values": {"formation_energy_eV_per_atom": -2.124, "energy_above_hull_meV_per_atom": 52, "cohesive_energy_eV_per_atom": 4.53, "band_gap_eV": 3.01, "gap_is_direct": false, "least_direct_gap_eV": 3.04, "density_g_per_cm3": 2.56, "volume_Å3_per_atom": 13.64, "magnetic_order": "none", "dimensions_of_bonding": 2, "is_polar": false, "nearest_neighbours_Å": {"Cr–O": 1.59, "Cr–F": 1.73, "Li–O": 1.94}, "neighbours": {"Li": "4 O (2 at 1.94 and 2 at 2.00 Å) [LiO₄ tetrahedron, angles 89 to 118°]", "Cr": "3 O (2 at 1.59 and 1 at 1.62 Å) and 1 F at 1.73 Å [CrO₃F tetrahedron]", "O1": "1 Cr at 1.62 Å and 2 Li at 2.00 Å", "O2": "1 Cr at 1.59 Å and 1 Li at 1.94 Å", "F": "1 Cr at 1.73 Å"}, "shortest_distances_of_other_pairs_Å": {"Li–Li": 2.85, "Li–Cr": 3.27}, "lowest_mixture_of_other_formulas": [{"formula": "Cr5O12", "space_group": "Pbcn", "share_of_atoms": 0.567, "formation_energy_eV_per_atom": -1.969, "structure_is_from": "the Materials Project"}, {"formula": "LiF", "space_group": "Fm-3m", "share_of_atoms": 0.333, "formation_energy_eV_per_atom": -3.171, "structure_is_from": "the Materials Project"}, {"formula": "O2", "space_group": "C2/m", "share_of_atoms": 0.1, "formation_energy_eV_per_atom": -0.028, "structure_is_from": "the Materials Project"}], "energy_above_that_mixture_meV_per_atom": 52}, "structure": {"cell": {"a": 8.565, "b": 7.794, "c": 4.904, "beta": 89.67}, "sites": [["Li", "4g", 0, 0.1825, 0], ["Cr", "4i", 0.2864, 0, 0.3303], ["O", "4i", 0.1104, 0, 0.2096], ["O", "8j", 0.1227, 0.332, 0.7652], ["F", "4i", 0.2783, 0, 0.6828]], "relaxed_in": "r²SCAN", "before_relaxation": {"source": "a calculated one from the Open Quantum Materials Database", "space_group": "C2/m", "cell": {"a": 8.111, "b": 7.37, "c": 4.606, "beta": 91.18}, "sites": [["Li", "4g", 0, 0.1897, 0], ["Cr", "4i", 0.2827, 0, 0.3842], ["O", "4i", 0.0937, 0, 0.2541], ["O", "8j", 0.1225, 0.3209, 0.723], ["F", "4i", 0.2897, 0, 0.7651]]}}, "notes_on_the_results": {"notes": ["DFT reaches this structure both by itself and after a learned potential has taken the relaxation's first steps. No distortion of lower symmetry was looked for, except any that an order of spins or orbitals brings, so the crystal may be unstable against one.", "The crystal's relaxation moved far from the starting structure.", "Through its 4 O, Li shares an edge with 1 Li, and corners with 4 Cr. Through its 3 O and 1 F, Cr shares corners with 4 Li.", "The strongest bonds, judged by their lengths, form layers, and the shortest contact between those is O–F at 2.94 Å.", "No lower state came from starting with parallel or opposed spins.", "The band gap is indirect, from Γ to the zone-boundary point k = (0, 0, 0.5). The least direct gap lies at the zone-boundary point k = (0, 0, 0.5). Here k is in the reciprocal axes of the conventional cell."]}, "run_times": {"relaxation_and_ground_state": ["The learned potential PET-OMat, first guess at the structure, which DFT may not use (12 atoms): 12 s on 4 vCPUs (AMD EPYC).", "r²SCAN single point, 5 runs (12 atoms): from 6 s (36 k-points, light settings) to 13 s (128 k-points, spin-polarised, light settings) on 4 vCPUs (Intel Xeon), summing to 53 s.", "r²SCAN single point, 3 runs (24 atoms, spin-polarised, light settings): from 7 s (4×4×4 k-mesh) to 9 s (64 k-points) on 16 vCPUs (Intel Xeon), summing to 23 s.", "r²SCAN relaxation, 4 runs (12 atoms): from 8 s (54 k-points, 2 steps) to 17 s (48 k-points, 11 steps) on 4 vCPUs (Intel Xeon), summing to 47 s.", "r²SCAN relaxation (12 atoms, 250 k-points, 2 steps): 9 s on 16 vCPUs (Intel Xeon).", "r²SCAN single point with band energies (12 atoms, 54 k-points, bands at 126 k-points): 23 s on 16 vCPUs (Intel Xeon).", "r²SCAN single point with band energies, 2 runs (12 atoms, 54 k-points): 9 s (bands at 21 k-points) and 9 s (bands at 30 k-points) on 4 vCPUs (Intel Xeon).", "Together these used 23 vCPU-minutes."]}}